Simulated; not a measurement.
{"formula": "C32H22CuF2N6S4", "space_group": "C2/m", "property": "effective masses", "method": {"name": "r²SCAN+rVV10 without spin–orbit coupling or phonons, as the bare bands' conductivity masses, averaged over each edge's carriers at 300 K", "program": "The DFT code and BoltzTraP2 26.3.1"}, "notes": ["A carrier's mass is the harmonic mean over directions.", "The distance to the next band is the least at one k-point, among the states within 0.1 eV of the edge.", "A density-of-states mass is that of one band with both spins which would hold as many carriers.", "The moments are held in their order, which a real crystal may have lost at 300 K. Another order, even of nearly the same energy, can halve or double a heavy mass.", "Values are capped at 50 mₑ. A heavier mass is only rough, and the interpolation's noise can make it far too light.", "Coordinates of k are in the reciprocal axes of the conventional cell.", "The remaining notes are on the crystal's structure and ground state.", "Without a U, the gap in r²SCAN+rVV10 of a compound with moments on an open d shell can be several times too narrow.", "r²SCAN+rVV10 can choose the wrong magnetic order, or give one to a crystal that really has none."], "caution": "Some of these results are doubtful; see the notes after them.", "structure": {"cell": {"a": 13.504, "b": 12.149, "c": 10.107, "beta": 106.94}, "sites": [["Cu", "2a", 0, 0, 0], ["C", "4i", 0.2161, 0, 0.3463], ["C", "4i", 0.2491, 0, 0.2166], ["C", "4i", 0.309, 0, 0.9784], ["C", "4i", 0.4808, 0, 0.6939], ["C", "8j", 0.0679, 0.0569, 0.7395], ["C", "8j", 0.0631, 0.4012, 0.3637], ["C", "8j", 0.1075, 0.1141, 0.6449], ["C", "8j", 0.1504, 0.4034, 0.4758], ["C", "8j", 0.2043, 0.4, 0.9635], ["C", "8j", 0.2348, 0.4008, 0.8436], ["N", "4i", 0.3077, 0, 0.4711], ["N", "8j", 0.1408, 0.1615, 0.5676], ["H", "4i", 0.4521, 0, 0.2162], ["H", "8j", 0.0314, 0.3223, 0.3218], ["H", "8j", 0.1707, 0.0727, 0.353], ["H", "8j", 0.188, 0.3296, 0.5251], ["H", "8j", 0.1907, 0.3238, 1.0112], ["H", "8j", 0.247, 0.3234, 0.7971], ["S", "8j", 0.024, 0.1336, 0.8548], ["F", "4i", 0.3363, 0, 0.8603]], "relaxed_in": "r²SCAN+rVV10", "starting_structure": "a measured one from the Crystallography Open Database"}, "values": {"electron_mass_mₑ": 39, "electron_masses_by_direction_mₑ": {"along b": 20, "at 3° from c": 37, "at 3° from the normal to the bc plane": "over 50"}, "electron_density_of_states_mass_mₑ": 8.2, "effective_density_of_conduction_states_at_300_K_per_cm3": 5.9e+20, "conduction_bottom_at": "zone-boundary point k = (0.5, 0.5, 0)", "distance_to_the_next_conduction_band_of_its_spin_eV": 0.53, "distance_to_the_conduction_bottom_of_the_other_spin_eV": 0.54, "hole_mass_mₑ": "over 50", "hole_masses_by_direction_mₑ": {"along b": 22, "at 6° from c": "over 50", "at 6° from the normal to the bc plane": "over 50"}, "hole_density_of_states_mass_mₑ": 9.2, "effective_density_of_valence_states_at_300_K_per_cm3": 7e+20, "valence_top_at": "zone-boundary point k = (0, 0, 0.5)", "distance_to_the_next_valence_band_of_its_spin_eV": 0.23, "distance_to_the_valence_top_of_the_other_spin_eV": 0.16}, "ground_state": {"method": "r²SCAN+rVV10", "program": "dft", "energy_above_hull_meV_per_atom": 310, "magnetic_order": "ferromagnetic", "kind_of_order_is_decided_in_this_method": false}, "notes_on_the_results": {"notes": ["Electrons, whose edge lies at the zone-boundary point k = (0.5, 0.5, 0): 20.3 mₑ along b, 36.7 at 3° from c and 790 at 3° from the normal to the bc plane, with a harmonic mean of 38.6. Their density-of-states mass, that of one band with both spins which would hold as many carriers as all their valleys do, is 8.16 mₑ. At the edge's own wavevector, the next band of its spin lies 0.61 eV higher. Among the states within 0.1 eV of the edge, that vertical distance falls to about 0.53 eV. The other spin's edge lies about 0.54 eV higher.", "Holes, whose edge lies at the zone-boundary point k = (0, 0, 0.5): 22.4 mₑ along b, 240 at 6° from c and 5100 at 6° from the normal to the bc plane, with a harmonic mean of 61. Their density-of-states mass, that of one band with both spins which would hold as many carriers as all their valleys do, is 9.20 mₑ. At the edge's own wavevector, the next band of its spin lies 0.26 eV lower. Among the states within 0.1 eV of the edge, that vertical distance falls to about 0.23 eV. The other spin's edge lies about 0.16 eV lower.", "HSE06 puts the valence top in the other spin, so the holes' masses may differ from these.", "The gap of these bands, 0.89 eV, is well under HSE06's, 2.00, but HSE06 can overstate the gaps of such compounds, so either may be the nearer.", "The remaining notes are on the crystal's structure and ground state.", "The magnetic order is undecided, since the lowest states are too close to rank with confidence. The spins lie 9.1 Å or more apart and hardly couple, so they would be paramagnetic at all but the lowest temperatures."], "on_the_method": {"known_error": "We have no test on magnets or on crystals of molecules or on bands as narrow as its electrons' and holes', whose masses depend strongly on the functional, and whose real carriers often hop as small polarons."}}, "run_times": {"this_property": ["r²SCAN+rVV10 single point with band energies, 5 runs (67 atoms, 48 k-points, spin-polarised): from 74 s (bands at 24 k-points) to 7.4 min (bands at 320 k-points) on 16 vCPUs (Intel Xeon), summing to 17 min.", "BoltzTraP2, band interpolation and Boltzmann transport (67 atoms, 4 bands, 24 irreducible k-points): 2 s on 4 vCPUs (AMD EPYC).", "Together these used 4.5 vCPU-hours."]}}